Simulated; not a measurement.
{"formula": "Sr3WO6", "space_group": "Cc", "property": "surface energy and band edges", "of": {"face": "(1 1 0)", "terminations": ["O, with SrO2 at 0.30 Å beneath it as cut", "SrO, with SrO2 at 0.23 Å beneath it as cut"]}, "method": {"name": "r²SCAN on a slab", "program": "dft"}, "notes": ["The slab's two sides differ, so its energy and stress are their means, and any pair of numbers is in the order of the terminations.", "The slab is bare and stoichiometric. A learned potential (PET-OMat) chose its cut.", "The values leave out spin–orbit coupling.", "The remaining notes are on the crystal's structure and ground state.", "In a wide-gap oxide of Ti, V, Nb, Ta, Mo or W, the gap in r²SCAN is typically 0 to 15% below the measured edge of absorption, by our tests."], "caution": "Some of these results are doubtful; see the notes after them.", "structure": {"cell": {"a": 10.074, "b": 17.693, "c": 10.182, "beta": 108.66}, "sites": [["Sr", "4a", 0, 0.0674, 0], ["Sr", "4a", 0.0606, 0.259, 0.8729], ["Sr", "4a", 0.0664, 0.1046, 0.3821], ["Sr", "4a", 0.1001, 0.4251, 0.4006], ["Sr", "4a", 0.3269, 0.4051, 0.124], ["Sr", "4a", 0.335, 0.2645, 0.6063], ["Sr", "4a", 0.3382, 0.0918, 0.1838], ["Sr", "4a", 0.4192, 0.223, 0.9697], ["Sr", "4a", 0.4344, 0.0756, 0.5438], ["W", "4a", 0.2027, 0.0846, 0.7504], ["W", "4a", 0.2052, 0.4179, 0.7557], ["W", "4a", 0.2107, 0.2542, 0.2606], ["O", "4a", 0.0429, 0.382, 0.6104], ["O", "4a", 0.049, 0.0235, 0.7591], ["O", "4a", 0.0768, 0.156, 0.6282], ["O", "4a", 0.0905, 0.4148, 0.8762], ["O", "4a", 0.0923, 0.1701, 0.1723], ["O", "4a", 0.1028, 0.3165, 0.1215], ["O", "4a", 0.1184, 0.2708, 0.393], ["O", "4a", 0.1503, 0.4805, 0.1982], ["O", "4a", 0.2006, 0.137, 0.9156], ["O", "4a", 0.2052, 0.0276, 0.5826], ["O", "4a", 0.2728, 0.316, 0.8165], ["O", "4a", 0.3098, 0.4119, 0.6287], ["O", "4a", 0.3197, 0.1755, 0.3923], ["O", "4a", 0.3421, 0.333, 0.3598], ["O", "4a", 0.3403, 0.0122, 0.8515], ["O", "4a", 0.3435, 0.2375, 0.1661], ["O", "4a", 0.3542, 0.4579, 0.9083], ["O", "4a", 0.3646, 0.1434, 0.7425]], "relaxed_in": "r²SCAN", "starting_structure": "a calculated one from the Materials Project", "slab": {"atoms": 180, "thickness_A": 25.2, "surface_cell": {"a": 10.18, "b": 10.18, "gamma": 80.9}}}, "values": {"mean_surface_energy_J_per_m2": null, "ionisation_energy_eV": null, "electron_affinity_eV": null}, "ground_state": {"method": "r²SCAN", "program": "dft", "energy_above_hull_meV_per_atom": 0, "magnetic_order": "none"}, "notes_on_the_results": {"notes": ["As cut, the slab has an electric field inside, from a polar cut or from charge that passes between its sides, and it wasn't relaxed. Another termination of this face needn't have one. Such a field tilts a slab's levels, and makes its energy depend on its thickness. So its figures are unreliable, and none is given as a value.", "The cut breaks 22.5 Sr–O (2.38 to 3.02 Å) and 2.0 W–O (1.94 to 1.96 Å) bonds per nm², besides 1.0 Sr–O (3.30 Å) contacts, for the two new faces together."], "on_the_method": {"known_error": "None applies, since it gives no value."}}, "run_times": {"this_property": ["The learned potential PET-OMat, first guess at the structure, which DFT may not use (60 atoms): 21 s on 4 vCPUs (AMD EPYC).", "The learned potential PET-OMat, screening and relaxations of candidate slabs, 9 runs: from 10 s (at most 128 atoms) to 16 min (at most 200 atoms, 7 faces) on 16 vCPUs (AMD EPYC), summing to 46 min.", "r²SCAN single point, 27 runs: from 15 s (60 atoms, 12 k-points) to 25 min (180 atoms, 36 k-points, cell with vacuum) on 16 vCPUs (AMD EPYC), summing to 3.1 h.", "r²SCAN single point, 4 runs (300 atoms, 20 k-points, cell with vacuum): 31 to 42 min each on 32 vCPUs (Intel Xeon), summing to 2.5 h.", "r²SCAN relaxation in a fixed cell, 2 runs (4 k-points, cell with vacuum): 1.8 min (120 atoms, 7 steps) and 5.8 min (180 atoms, 14 steps) on 16 vCPUs (AMD EPYC).", "r²SCAN single point with band energies, 2 runs: 14 s (60 atoms, 8 k-points, bands at 1 k-point) and 7.0 min (180 atoms, 4 k-points, bands at 14 k-points, cell with vacuum) on 16 vCPUs (AMD EPYC).", "HSE06 single point (60 atoms, 8 k-points): 30 s on 32 vCPUs (AMD EPYC).", "Together these used 146 vCPU-hours.", "These runs were for 10 cuts of its faces together."]}}